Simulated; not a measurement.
{"subject": "A step of wet etching: the Si–O bond of Si(OH)₃–OSi(OH)₃, attacked in water by water, helped by H₂PO₄⁻, with 3 further water molecules", "context": "The cluster is a free molecule that stands for one site of SiO₂, with no lattice to hold it. The etchant is met in phosphate buffers. Clusters and etchants are crossed systematically, so this needn't be a workable etch, and one step's rate isn't a film's etch rate.", "cluster_smiles": "O[Si](O)(O)[O:2][Si:1](O)(O)O", "etchant_smiles": "[OH2:3].[O-]P(O)(O)=O", "numbered_atoms": "1 is the centre, 2 leaves it, and 3 or an atom like it attacks. Protons on N, O, S and halogens are free to move, so the names are of the starting forms.", "total_charge": -1, "method": {"search": "A learned potential (OrbMol-v2), with a correction for the solvent that we fitted to DFT, searched at random for the complexes, intermediates and saddles, with protons passing directly or by way of the other molecules. It kept only paths on which the named etchant breaks the named bond, though a water may bind the centre too, and which leave the cluster's other bonds whole. So an attack by another of the molecules, on another bond or on a capping group may be faster. Most of that search ran on a quicker network that we taught to copy the potential, which then refined the lowest. All structures are closed shells, so no path by way of radicals, or of the solid's own electrons and holes, was searched.", "structures_and_vibrations": "B3LYP-D4 in PySCF, in a C-PCM continuum of water with SMD's radii (but at least 2 Å for metals), then converged the lowest candidates, followed each saddle downhill to both its ends by relaxations in short steps, and gave the vibrations, by differences of its forces. Its basis is def2-SVP on H to F, and def2-TZVP on heavier atoms without the main groups' f functions, with diffuse functions on N, chalcogens and halogens. Every structure, vibration and energy here is from DFT or beyond. ", "energies": "Final energies are single points by PySCF, in the def2-TZVPD basis with density fitting, in SMD's continuum of water at 25 °C, with SMD18's radii for Br and I and at least 2 Å for each metal. Elements past Kr have def2's scalar-relativistic core potentials, and there is no other relativity, no spin–orbit coupling and no counterpoise correction. The second continuum is C-PCM, with 1.2 times the van der Waals radii (1.32 Å for H, and at least 2.4 Å for metals) and no surface tensions. The values in a vacuum are on the same structures. There most ions with two or more negative charges don't bind their last electrons, which only the basis holds in. CCSD(T) is a composite estimate of its basis limit in a vacuum, with ωB97M-V's solvation energy added: Hartree–Fock in quadruple zeta, MP2's correlation extrapolated from triple and quadruple zeta (both by PySCF), and Psi4's DLPNO-CCSD(T) less its local MP2 in triple zeta, with its normal cut-offs, but for a tight one on pairs and looser ones on triples. The bases are jun-cc-pV(n+d)Z for H, B to F and Al to Cl, cc-pwCVnZ for the d block, and aug-cc-pwCVnZ less its highest diffuse shell for the heavier p block, with core potentials from Cu on. The d block's outer cores and the heavier p block's d shells are correlated, and other cores are frozen. On 14 small reactions of ours, the local approximation was 0.014 eV (0.6% of their mean size) from canonical CCSD(T) on average, and at most 0.04 eV (3%), and bound every complex a little too weakly.", "charges_and_bond_orders": "Charges, Wiberg's bond orders (both in intrinsic atomic orbitals) and frontier levels are ωB97M-V's in SMD. Atoms are numbered by their lines in that point's own structure, and angles are in degrees.", "free_energies": "A free energy adds to each method's energy the zero-point and thermal terms of a rigid rotor and harmonic oscillator, with Grimme's free-rotor entropy for soft modes, at 1 mol/L. Each state is the lowest arrangement that was found for it, with no symmetry number or entropy of conformers, so values are for one bond. Changes of conformer and of hydrogen bonds, the moves of protons away from an intermediate's centre or within the reactants' and products' complexes, and a metal's uptake of water are all taken to be fast.", "barriers_and_rates": "The barrier is the largest rise in free energy along the path, from the separate reactants, their complex, or any intermediate that is reached before that rise's top. B3LYP-D4, with estimated thermal terms, judges which minima off the path are so reached. But where such a minimum seemed deep enough to raise the barrier, and its way in lay within about 30 kJ/mol of that top, ωB97M-V at 25 °C settles it for all methods. Every method's barrier is along the path that is lowest by ωB97M-V, which needn't be its own lowest. Rates are Eyring's, with no tunnelling or recrossing. The continuum is that of pure water at 25 °C at every temperature, which is a rough stand-in for a hot or concentrated bath, and its own entropy is counted in the energy. Bringing molecules together costs a gas's entropy here, so a barrier from the separate reactants probably grows too fast with temperature, by roughly 15 kJ/mol in 100 K, and these rates give no reliable activation energy."}, "known_errors": "These calculations missed their check against measurements, in every method. On 31 measured rates of molecules in water, ωB97M-V's barriers are 13 kJ/mol (17%) off on average, which is over a hundredfold in rate. It orders 49 of 53 clearly different pairs of molecules' rates rightly, but its differences are about as far off as the measured ones are large. Against 19 etch rates of Si, Ge and their compounds, each taken as one site's barrier, it's 27 kJ/mol (30%) off, and orders only 16 of 21 clear pairs rightly, so it doesn't predict selectivities. Its 22 activation energies are 30 kJ/mol (51%) too low on average. No molecule tested an oxidation, fluoride's attack on Si, or any bond of Si or Ge but Si–O, and nothing tested HfO₂, ZrO₂, a low-k film or any III–V compound but AlN. For Si–O bonds, ωB97M-V's barriers are 13 kJ/mol (19%) too high on average for four methylsiloxanes with H₃O⁺ and OH⁻, but 30 (30%) too low against six etch rates of silica. Water's own path also runs in such a bath, so a barrier above water's doesn't mean that this etchant slows the step. In our own tests, three new searches in place of the one, with an earlier and less thorough way of following them up, moved 102 barriers by 4 kJ/mol (6%) on average, 13 of them by over 10, and by at most 26. Converging and vibrating the structures again in a triple-zeta basis on every atom moved 21 smaller cases' barriers by 1.2 kJ/mol (1.4%) on average, and by at most 4. The forces leave out the grid's response. Adding it, on a finer grid, moved 34 structures' free energies by 0.3 kJ/mol on average (0.4% of a typical barrier), and by at most 3.", "separate_reactants": {"about": "The zero of every level is the cluster alone at 1 mol/L, and the etchant together with its waters at 1 mol/L, each in the continuum.", "cluster": {"centre": "Si6", "centre's_charge": 1.98, "centre's_neighbours": [{"atoms": "Si6–O5", "group": "O(Si), which leaves", "length_ang": 1.624, "bond_order": 0.7, "charge": -1.03, "hydrogen_bonds_accepted": 0}, {"atoms": "Si6–O7", "group": "OH", "length_ang": 1.631, "bond_order": 0.75, "charge": -0.92, "hydrogen_bonds_accepted": 0, "angle_from_the_leaving_atom": 113}, {"atoms": "Si6–O8", "group": "OH", "length_ang": 1.633, "bond_order": 0.75, "charge": -0.92, "hydrogen_bonds_accepted": 0, "angle_from_the_leaving_atom": 106}, {"atoms": "Si6–O9", "group": "OH", "length_ang": 1.634, "bond_order": 0.76, "charge": -0.92, "hydrogen_bonds_accepted": 0, "angle_from_the_leaving_atom": 110}], "highest_filled_eV": -11.518, "lowest_empty_eV": 0.468}, "etchant_with_its_waters": {"molecules": "H₂PO₄⁻ + 4 H₂O", "highest_filled_eV": -10.223}}, "mechanism": "associative: the centre takes a new group, and the bond breaks afterwards", "lowest_path_found": [{"point": "the reactants' complex", "molecules": "Si₂H₆O₇ + H₂PO₄⁻ + 4 H₂O", "free_energy_at_25_C_kJ_per_mol": {"ωB97M-V": -14.6, "PBE0-D3(BJ)": -25.3, "r²SCAN-D4": -27.7, "LC-ωPBE-D3(BJ)": -15.3, "ωB97M-V in C-PCM": -25.3}, "energy_without_thermal_terms_by_ωB97M-V_kJ_per_mol": -86.3, "centre": "Si6", "centre's_charge": 1.95, "centre's_neighbours": [{"atoms": "Si6–O5", "group": "O(Si), which leaves", "length_ang": 1.621, "bond_order": 0.71, "charge": -1.02, "hydrogen_bonds_accepted": 0}, {"atoms": "Si6–O7", "group": "OH", "length_ang": 1.636, "bond_order": 0.75, "charge": -0.93, "hydrogen_bonds_accepted": 1, "angle_from_the_leaving_atom": 110}, {"atoms": "Si6–O8", "group": "OH", "length_ang": 1.629, "bond_order": 0.77, "charge": -0.94, "hydrogen_bonds_accepted": 0, "angle_from_the_leaving_atom": 111}, {"atoms": "Si6–O9", "group": "OH", "length_ang": 1.639, "bond_order": 0.74, "charge": -0.92, "hydrogen_bonds_accepted": 0, "angle_from_the_leaving_atom": 106}]}, {"point": "saddle 1", "what": "Between the two ends of its descents, Si6–O18 forms and H33 moves from O18 to O15.", "unstable_mode_per_cm": "492i", "that_mode_mostly_changes": ["O18–H33", "O15–H33"], "free_energy_at_25_C_kJ_per_mol": {"ωB97M-V": 50.3, "PBE0-D3(BJ)": 46.6, "r²SCAN-D4": 41.2, "LC-ωPBE-D3(BJ)": 47.4, "ωB97M-V in C-PCM": 44.6}, "energy_without_thermal_terms_by_ωB97M-V_kJ_per_mol": -12.6, "centre": "Si6", "centre's_charge": 1.88, "centre's_neighbours": [{"atoms": "Si6–O5", "group": "O(Si), which leaves", "length_ang": 1.663, "bond_order": 0.64, "charge": -1.03, "hydrogen_bonds_accepted": 0}, {"atoms": "Si6–O7", "group": "OH", "length_ang": 1.75, "bond_order": 0.59, "charge": -0.92, "hydrogen_bonds_accepted": 1, "angle_from_the_leaving_atom": 91}, {"atoms": "Si6–O8", "group": "OH", "length_ang": 1.69, "bond_order": 0.67, "charge": -0.88, "hydrogen_bonds_accepted": 1, "angle_from_the_leaving_atom": 120}, {"atoms": "Si6–O9", "group": "OH", "length_ang": 1.674, "bond_order": 0.71, "charge": -0.92, "hydrogen_bonds_accepted": 0, "angle_from_the_leaving_atom": 121}, {"atoms": "Si6–O18", "group": "OH", "length_ang": 1.86, "bond_order": 0.45, "charge": -0.78, "hydrogen_bonds_accepted": 2, "angle_from_the_leaving_atom": 84}], "other_changing_bonds": [{"atoms": "O15–H33", "length_ang": 1.149, "bond_order": 0.48}, {"atoms": "O18–H33", "length_ang": 1.276, "bond_order": 0.35}]}, {"point": "intermediate 1", "what": "an adduct", "molecules": "Si₂H₇O₈⁻ + H₃PO₄ + 3 H₂O", "free_energy_at_25_C_kJ_per_mol": {"ωB97M-V": 43.8, "PBE0-D3(BJ)": 40.1, "r²SCAN-D4": 34.8, "LC-ωPBE-D3(BJ)": 42.2, "ωB97M-V in C-PCM": 35.2}, "energy_without_thermal_terms_by_ωB97M-V_kJ_per_mol": -30.7, "centre": "Si6", "centre's_charge": 1.87, "centre's_neighbours": [{"atoms": "Si6–O5", "group": "O(Si), which leaves", "length_ang": 1.805, "bond_order": 0.48, "charge": -1.0, "hydrogen_bonds_accepted": 1}, {"atoms": "Si6–O7", "group": "OH", "length_ang": 1.684, "bond_order": 0.69, "charge": -0.89, "hydrogen_bonds_accepted": 1, "angle_from_the_leaving_atom": 88}, {"atoms": "Si6–O8", "group": "OH", "length_ang": 1.696, "bond_order": 0.66, "charge": -0.89, "hydrogen_bonds_accepted": 1, "angle_from_the_leaving_atom": 90}, {"atoms": "Si6–O9", "group": "OH", "length_ang": 1.741, "bond_order": 0.61, "charge": -0.96, "hydrogen_bonds_accepted": 0, "angle_from_the_leaving_atom": 179}, {"atoms": "Si6–O18", "group": "OH", "length_ang": 1.712, "bond_order": 0.62, "charge": -0.85, "hydrogen_bonds_accepted": 1, "angle_from_the_leaving_atom": 87}]}, {"point": "saddle 2", "what": "Between the two ends of its descents, Si6–O5 breaks and H27 moves from O13 to O5.", "unstable_mode_per_cm": "641i", "that_mode_mostly_changes": ["O5–H27", "O13–H27"], "free_energy_at_25_C_kJ_per_mol": {"ωB97M-V": 52.2, "PBE0-D3(BJ)": 46.0, "r²SCAN-D4": 39.5, "LC-ωPBE-D3(BJ)": 49.3, "ωB97M-V in C-PCM": 43.5}, "energy_without_thermal_terms_by_ωB97M-V_kJ_per_mol": -17.6, "centre": "Si6", "centre's_charge": 1.88, "centre's_neighbours": [{"atoms": "Si6–O5", "group": "OH(Si), which leaves", "length_ang": 1.892, "bond_order": 0.41, "charge": -0.93, "hydrogen_bonds_accepted": 0}, {"atoms": "Si6–O7", "group": "OH", "length_ang": 1.682, "bond_order": 0.68, "charge": -0.88, "hydrogen_bonds_accepted": 1, "angle_from_the_leaving_atom": 88}, {"atoms": "Si6–O8", "group": "OH", "length_ang": 1.722, "bond_order": 0.63, "charge": -0.95, "hydrogen_bonds_accepted": 0, "angle_from_the_leaving_atom": 176}, {"atoms": "Si6–O9", "group": "OH", "length_ang": 1.681, "bond_order": 0.68, "charge": -0.88, "hydrogen_bonds_accepted": 1, "angle_from_the_leaving_atom": 87}, {"atoms": "Si6–O18", "group": "OH", "length_ang": 1.691, "bond_order": 0.65, "charge": -0.86, "hydrogen_bonds_accepted": 1, "angle_from_the_leaving_atom": 85}], "other_changing_bonds": [{"atoms": "O5–H27", "length_ang": 1.201, "bond_order": 0.41}, {"atoms": "O13–H27", "length_ang": 1.207, "bond_order": 0.41}]}, {"point": "the products' complex", "molecules": "2 SiH₄O₄ + H₂PO₄⁻ + 3 H₂O", "free_energy_at_25_C_kJ_per_mol": {"ωB97M-V": 3.9, "PBE0-D3(BJ)": -8.2, "r²SCAN-D4": -8.5, "LC-ωPBE-D3(BJ)": 1.7, "ωB97M-V in C-PCM": -3.7}, "energy_without_thermal_terms_by_ωB97M-V_kJ_per_mol": -62.6, "centre": "Si6", "centre's_charge": 1.94, "centre's_neighbours": [{"atoms": "Si6–O5", "group": "OH(Si), which leaves", "length_ang": 3.506, "bond_order": 0, "charge": -0.91, "hydrogen_bonds_accepted": 1}, {"atoms": "Si6–O7", "group": "OH", "length_ang": 1.639, "bond_order": 0.73, "charge": -0.91, "hydrogen_bonds_accepted": 1}, {"atoms": "Si6–O8", "group": "OH", "length_ang": 1.634, "bond_order": 0.76, "charge": -0.93, "hydrogen_bonds_accepted": 0}, {"atoms": "Si6–O9", "group": "OH", "length_ang": 1.632, "bond_order": 0.76, "charge": -0.91, "hydrogen_bonds_accepted": 0}, {"atoms": "Si6–O18", "group": "OH", "length_ang": 1.64, "bond_order": 0.73, "charge": -0.91, "hydrogen_bonds_accepted": 1}]}], "barrier": {"at_25_C_kJ_per_mol": {"ωB97M-V": 66.7, "PBE0-D3(BJ)": 71.9, "r²SCAN-D4": 68.8, "LC-ωPBE-D3(BJ)": 64.6, "ωB97M-V in C-PCM": 69.9}, "range_over_the_methods_kJ_per_mol": 7.3, "that_range_as_percent_of_ωB97M-V's_barrier": 11, "by_ωB97M-V_it_runs": "from the reactants' complex to saddle 2", "its_parts_by_ωB97M-V_kJ_per_mol": {"energy_in_a_vacuum": 98.8, "the_continuum": -30.1, "zero_point_energy": -6.1, "thermal_enthalpy": -3.2, "minus_T_times_entropy": 7.4}, "the_same_rise_by_the_structures'_B3LYP-D4_kJ_per_mol": 83.0}, "rates": [{"celsius": 25, "barrier_by_ωB97M-V_kJ_per_mol": 66.7, "log10_of_the_rate_per_second_with_1_mol_per_L_of_etchant": {"ωB97M-V": 1.1, "PBE0-D3(BJ)": 0.2, "r²SCAN-D4": 0.7, "LC-ωPBE-D3(BJ)": 1.5, "ωB97M-V in C-PCM": 0.5}, "log10_of_the_dilute_rate_constant_from_the_separate_reactants_by_ωB97M-V_L_per_mol_s": 3.7}, {"celsius": 80, "barrier_by_ωB97M-V_kJ_per_mol": 67.9, "log10_of_the_rate_per_second_with_1_mol_per_L_of_etchant": {"ωB97M-V": 2.8, "PBE0-D3(BJ)": 2.2, "r²SCAN-D4": 2.6, "LC-ωPBE-D3(BJ)": 3.1, "ωB97M-V in C-PCM": 2.5}}, {"celsius": 160, "barrier_by_ωB97M-V_kJ_per_mol": 84.2, "log10_of_the_rate_per_second_with_1_mol_per_L_of_etchant": {"ωB97M-V": 2.8, "PBE0-D3(BJ)": 3.6, "r²SCAN-D4": 4.3, "LC-ωPBE-D3(BJ)": 3.1, "ωB97M-V in C-PCM": 3.9}}], "another_path": {"mechanism": "associative: the centre takes a new group, and the bond breaks afterwards", "points": ["the reactants' complex", {"point": "saddle 3", "what": "Between the two ends of its descents, Si6–O18 forms.", "unstable_mode_per_cm": "145i", "that_mode_mostly_changes": ["Si6–O18"], "free_energy_at_25_C_kJ_per_mol": {"ωB97M-V": 41.6, "PBE0-D3(BJ)": 41.9, "r²SCAN-D4": 37.1, "LC-ωPBE-D3(BJ)": 44.3, "ωB97M-V in C-PCM": 35.2}, "energy_without_thermal_terms_by_ωB97M-V_kJ_per_mol": -30.1, "centre": "Si6", "centre's_charge": 1.91, "centre's_neighbours": [{"atoms": "Si6–O5", "group": "O(Si), which leaves", "length_ang": 1.654, "bond_order": 0.66, "charge": -1.01, "hydrogen_bonds_accepted": 1}, {"atoms": "Si6–O7", "group": "OH", "length_ang": 1.68, "bond_order": 0.69, "charge": -0.93, "hydrogen_bonds_accepted": 0, "angle_from_the_leaving_atom": 102}, {"atoms": "Si6–O8", "group": "OH", "length_ang": 1.655, "bond_order": 0.72, "charge": -0.87, "hydrogen_bonds_accepted": 1, "angle_from_the_leaving_atom": 115}, {"atoms": "Si6–O9", "group": "OH", "length_ang": 1.65, "bond_order": 0.74, "charge": -0.91, "hydrogen_bonds_accepted": 0, "angle_from_the_leaving_atom": 116}, {"atoms": "Si6–O18", "group": "OH₂", "length_ang": 2.282, "bond_order": 0.21, "charge": -0.74, "hydrogen_bonds_accepted": 0, "angle_from_the_leaving_atom": 80}]}, {"point": "intermediate 2", "what": "an adduct", "molecules": "Si₂H₈O₈ + H₂PO₄⁻ + 3 H₂O", "free_energy_at_25_C_kJ_per_mol": {"ωB97M-V": 40.9, "PBE0-D3(BJ)": 38.4, "r²SCAN-D4": 34.3, "LC-ωPBE-D3(BJ)": 40.3, "ωB97M-V in C-PCM": 33.6}, "energy_without_thermal_terms_by_ωB97M-V_kJ_per_mol": -36.1, "centre": "Si6", "centre's_charge": 1.89, "centre's_neighbours": [{"atoms": "Si6–O5", "group": "O(Si), which leaves", "length_ang": 1.677, "bond_order": 0.62, "charge": -1.01, "hydrogen_bonds_accepted": 1}, {"atoms": "Si6–O7", "group": "OH", "length_ang": 1.661, "bond_order": 0.73, "charge": -0.91, "hydrogen_bonds_accepted": 0, "angle_from_the_leaving_atom": 121}, {"atoms": "Si6–O8", "group": "OH", "length_ang": 1.672, "bond_order": 0.7, "charge": -0.87, "hydrogen_bonds_accepted": 1, "angle_from_the_leaving_atom": 114}, {"atoms": "Si6–O9", "group": "OH", "length_ang": 1.721, "bond_order": 0.63, "charge": -0.93, "hydrogen_bonds_accepted": 0, "angle_from_the_leaving_atom": 96}, {"atoms": "Si6–O18", "group": "OH₂", "length_ang": 1.962, "bond_order": 0.35, "charge": -0.7, "hydrogen_bonds_accepted": 0, "angle_from_the_leaving_atom": 84}]}, {"point": "saddle 4", "what": "Between the two ends of its descents, H28 moves from O8 to O14.", "unstable_mode_per_cm": "428i", "that_mode_mostly_changes": ["O8–H28", "O14–H28"], "free_energy_at_25_C_kJ_per_mol": {"ωB97M-V": 49.9, "PBE0-D3(BJ)": 44.0, "r²SCAN-D4": 37.2, "LC-ωPBE-D3(BJ)": 47.1, "ωB97M-V in C-PCM": 48.7}, "energy_without_thermal_terms_by_ωB97M-V_kJ_per_mol": -19.0, "centre": "Si6", "centre's_charge": 1.87, "centre's_neighbours": [{"atoms": "Si6–O5", "group": "O(Si), which leaves", "length_ang": 1.681, "bond_order": 0.64, "charge": -1.03, "hydrogen_bonds_accepted": 0}, {"atoms": "Si6–O7", "group": "OH", "length_ang": 1.739, "bond_order": 0.61, "charge": -0.96, "hydrogen_bonds_accepted": 0, "angle_from_the_leaving_atom": 95}, {"atoms": "Si6–O8", "group": "OH", "length_ang": 1.823, "bond_order": 0.47, "charge": -0.79, "hydrogen_bonds_accepted": 1, "angle_from_the_leaving_atom": 92}, {"atoms": "Si6–O9", "group": "OH", "length_ang": 1.692, "bond_order": 0.67, "charge": -0.89, "hydrogen_bonds_accepted": 1, "angle_from_the_leaving_atom": 117}, {"atoms": "Si6–O16", "group": "OH", "length_ang": 1.7, "bond_order": 0.66, "charge": -0.89, "hydrogen_bonds_accepted": 1, "angle_from_the_leaving_atom": 113}], "other_changing_bonds": [{"atoms": "O8–H28", "length_ang": 1.256, "bond_order": 0.36}, {"atoms": "O14–H28", "length_ang": 1.152, "bond_order": 0.47}]}, "intermediate 1", "saddle 2", "the products' complex"], "barrier_at_25_C_kJ_per_mol": {"ωB97M-V": 66.7, "PBE0-D3(BJ)": 71.3, "r²SCAN-D4": 67.2, "LC-ωPBE-D3(BJ)": 64.6, "ωB97M-V in C-PCM": 73.9}}, "net_reaction": {"about": "That bond's reaction with the neutral reagent, between separate molecules in the continuum with no explicit water, each at 1 mol/L but for water, which is pure. Against eight measured equilibria, ωB97M-V's net reactions are 28 kJ/mol (109%) too favourable for the four in which HF replaces a borate's OH, and 6 (47%) off on average for the rest.", "smiles": "O + O[Si](O)(O)O[Si](O)(O)O >> O[Si](O)(O)O + O[Si](O)(O)O", "free_energy_at_25_C_kJ_per_mol": {"ωB97M-V": 0.0, "PBE0-D3(BJ)": 0.2, "r²SCAN-D4": -0.7, "LC-ωPBE-D3(BJ)": 1.8, "CCSD(T)": 1.7, "ωB97M-V in C-PCM": 1.0}, "energy_without_thermal_terms_by_ωB97M-V_kJ_per_mol": 18.4}, "other_saddles_or_held_points": {"about": "These are the structures' own B3LYP-D4 energies, with no thermal terms, above the reactants' complex. None is on the paths above.", "list": [{"between": ["the products' complex", "an adduct"], "is_a_saddle": true, "energy_kJ_per_mol": 82.0, "changing_bonds_ang": ["O–Si 2.24"]}, {"between": ["intermediate 1", "an adduct"], "is_a_saddle": true, "energy_kJ_per_mol": 82.5, "changing_bonds_ang": ["O–H 1.16", "O–H 1.24"]}]}, "starts_in_the_search": 10359, "series": ["Si–OSi(OH)₃, with OH or F on the centre, in which what changes is the number of F groups on the centre", "Si(OH)–OSi(OH)₃, with OH or OSi(OH)₃ on the centre, in which what changes is the number of OSi(OH)₃ groups on the centre", "Si(OH)₃ bound to another Si through O, in which what changes is the group that leaves", "Si(OH)₃ bound to a glass's dopant through O, in which what changes is the group that leaves", "Si–OSi(OH)₃, with OH or CH₃ on the centre, in which what changes is the number of CH₃ groups on the centre", "M(OH)₃–OM(OH)₃, in which what changes is the element M", "M(OH)₃–OSi(OH)₃, in which what changes is the element M", "Si(OH)₃–OSi(OH)₃ with each etchant"], "structures_ang": {"the separate cluster": ["O -1.557 0.473 2.389", "Si -0.546 -0.387 1.442", "O -1.241 -1.705 0.764", "O 0.661 -0.760 2.476", "O -0.027 0.503 0.187", "Si 0.542 0.548 -1.333", "O -0.601 0.223 -2.450", "O 1.672 -0.627 -1.416", "O 1.112 2.045 -1.658", "H -2.380 0.815 2.008", "H -1.608 -2.391 1.341", "H 1.400 -1.299 2.157", "H -1.300 0.872 -2.620", "H 2.145 -0.771 -2.250", "H 1.728 2.463 -1.038"], "the reactants' complex": ["O 1.005 2.290 -1.952", "Si 1.186 2.286 -0.334", "O 2.231 3.489 0.049", "O -0.253 2.495 0.416", "O 1.883 0.916 0.180", "Si 2.317 -0.325 1.128", "O 1.119 -0.662 2.189", "O 2.703 -1.639 0.246", "O 3.675 0.158 1.910", "O -2.664 2.364 -1.142", "O -1.214 0.305 1.487", "P -1.947 -0.573 0.485", "O -3.327 0.101 0.090", "O -1.142 -0.911 -0.751", "O -2.459 -1.892 1.201", "O -1.070 0.795 -2.800", "O 0.560 -2.965 -0.698", "O -0.257 -3.174 1.952", "H 0.266 1.749 -2.338", "H 2.057 4.382 -0.284", "H -0.105 -2.233 -0.819", "H 0.296 -2.406 2.210", "H 1.961 -2.169 -0.148", "H -1.107 0.078 -2.109", "H 4.155 -0.491 2.445", "H -1.885 2.615 -0.601", "H -3.180 0.988 -0.370", "H -2.253 1.935 -1.924", "H -0.630 1.693 0.887", "H -1.085 0.357 -3.663", "H 0.570 -3.477 -1.520", "H 0.221 -0.263 1.987", "H 0.058 -3.373 1.043", "H -1.686 -2.443 1.545"], "saddle 1": ["O 3.290 0.639 1.742", "Si 2.343 -0.356 0.854", "O 3.272 -1.085 -0.268", "O 1.593 -1.495 1.798", "O 1.126 0.462 0.194", "Si 0.185 1.824 0.357", "O 1.233 2.448 1.612", "O -1.184 1.779 1.347", "O 0.424 3.171 -0.607", "O 0.797 0.599 -3.273", "O -1.514 -3.676 -0.067", "P -1.647 -2.216 0.169", "O -1.043 -1.727 1.554", "O -3.163 -1.811 0.306", "O -0.992 -1.377 -0.962", "O -3.593 0.654 0.974", "O 1.459 -1.959 -2.103", "O -0.859 1.042 -0.969", "H 2.794 1.478 1.906", "H 2.741 -1.524 -0.981", "H 2.091 -2.257 2.132", "H 1.147 3.394 1.792", "H -1.024 2.096 2.247", "H -0.023 3.141 -1.465", "H 0.195 0.833 -2.538", "H 1.126 -0.286 -3.021", "H -0.047 -1.697 1.620", "H -3.338 -0.835 0.545", "H -2.707 1.090 1.098", "H -4.032 1.156 0.271", "H 1.481 -2.818 -2.551", "H 0.569 -1.895 -1.684", "H -0.965 -0.229 -0.923", "H -1.735 1.433 -1.105"], "intermediate 1": ["O 3.335 0.930 1.473", "Si 2.278 0.001 0.629", "O 2.780 -0.059 -0.929", "O 2.313 -1.475 1.330", "O 0.767 0.615 0.751", "Si 0.053 2.217 0.324", "O 1.586 2.890 0.505", "O -1.059 2.047 1.593", "O -0.601 3.773 -0.105", "O 1.195 -3.578 -0.053", "O -1.543 -3.165 -0.397", "P -1.689 -1.697 -0.224", "O -1.009 -1.152 1.078", "O -3.206 -1.297 -0.121", "O -1.049 -0.932 -1.443", "O -3.543 1.157 0.678", "O 1.454 -1.967 -2.329", "O -0.421 1.508 -1.160", "H 3.081 1.871 1.397", "H 2.327 -0.721 -1.515", "H 1.909 -2.244 0.859", "H 1.604 3.846 0.351", "H -0.877 1.302 2.184", "H -1.565 3.834 -0.061", "H 1.459 -4.489 0.144", "H 0.210 -3.582 -0.112", "H -0.265 -0.448 0.961", "H -3.360 -0.333 0.172", "H -3.808 1.741 -0.050", "H -2.682 1.519 1.000", "H 0.545 -1.624 -2.209", "H 1.506 -2.675 -1.650", "H -0.822 0.070 -1.330", "H -0.903 2.116 -1.740"], "saddle 2": ["O 2.192 -1.443 -1.034", "Si 2.274 -0.430 0.239", "O 2.460 -1.258 1.636", "O 3.540 0.569 0.026", "O 0.891 0.485 0.344", "Si 0.404 2.272 -0.045", "O -0.757 2.149 1.166", "O -0.099 3.855 -0.499", "O 1.976 2.692 0.377", "O 0.790 -3.740 -0.701", "O -1.807 -2.829 -1.206", "P -1.736 -1.369 -0.917", "O -1.015 -0.985 0.395", "O -3.201 -0.778 -0.836", "O -0.989 -0.641 -2.108", "O -3.289 1.662 0.122", "O 0.275 -2.868 1.965", "O 0.062 1.690 -1.596", "H 1.689 -2.298 -0.942", "H 1.735 -1.887 1.879", "H 3.260 1.509 0.141", "H -0.658 1.397 1.769", "H -0.226 4.470 0.236", "H 2.183 3.623 0.211", "H -0.128 -3.512 -0.979", "H 0.727 -3.733 0.275", "H -0.073 -0.229 0.368", "H -3.246 0.171 -0.483", "H -2.405 1.888 0.500", "H -3.440 2.318 -0.576", "H -0.383 -2.270 1.542", "H -0.098 -3.122 2.822", "H -0.598 0.270 -1.918", "H -0.314 2.372 -2.173"], "the products' complex": ["O 3.787 0.228 0.396", "Si 2.479 -0.743 0.498", "O 1.879 -0.993 -1.017", "O 2.901 -2.153 1.187", "O 1.417 0.124 1.393", "Si -0.674 2.553 -0.029", "O -1.764 1.906 1.010", "O 0.810 2.692 0.641", "O -1.188 4.031 -0.491", "O 1.184 -4.153 0.857", "O -1.223 -3.042 0.463", "P -1.571 -1.596 0.324", "O -1.123 -0.648 1.424", "O -3.140 -1.491 0.120", "O -0.908 -1.083 -1.056", "O -4.164 0.934 0.053", "O 1.634 1.245 -2.669", "O -0.642 1.585 -1.352", "H 4.625 -0.139 0.078", "H 0.917 -1.181 -1.103", "H 2.280 -2.931 1.083", "H -1.569 0.965 1.285", "H 1.179 1.844 0.985", "H -1.241 4.744 0.162", "H 0.289 -3.735 0.726", "H 1.095 -4.699 1.653", "H 0.479 -0.216 1.476", "H -3.527 -0.560 0.079", "H -3.388 1.453 0.365", "H -4.316 1.228 -0.859", "H 2.307 1.914 -2.468", "H 1.893 0.454 -2.144", "H -0.917 -0.092 -1.178", "H 0.202 1.554 -1.891"], "saddle 3": ["O 3.389 1.095 0.958", "Si 2.264 0.077 0.343", "O 2.545 -0.141 -1.244", "O 2.256 -1.314 1.180", "O 0.832 0.844 0.604", "Si 0.187 2.361 0.460", "O 0.670 3.096 1.891", "O -1.445 2.449 0.724", "O 0.881 3.323 -0.687", "O 1.179 -3.566 0.166", "O -1.498 -3.202 0.354", "P -1.744 -1.733 0.167", "O -1.091 -0.926 1.393", "O -3.304 -1.475 0.350", "O -1.258 -1.119 -1.128", "O -3.764 1.111 0.026", "O 1.021 -2.095 -2.231", "O -0.590 1.418 -1.467", "H 4.327 0.877 0.853", "H 2.013 -0.858 -1.696", "H 1.865 -2.150 0.808", "H 1.609 3.028 2.117", "H -1.674 2.856 1.574", "H 1.331 4.097 -0.317", "H 0.191 -3.544 0.283", "H 1.480 -4.420 0.511", "H -0.386 -0.289 1.128", "H -3.537 -0.503 0.223", "H -2.910 1.570 0.208", "H -3.965 1.311 -0.901", "H 0.148 -1.752 -1.911", "H 1.226 -2.793 -1.575", "H -0.897 0.478 -1.327", "H -1.351 1.889 -1.839"], "intermediate 2": ["O 3.343 1.081 1.215", "Si 2.318 0.043 0.473", "O 2.833 -0.178 -1.057", "O 2.281 -1.344 1.322", "O 0.812 0.705 0.479", "Si 0.193 2.240 0.209", "O 0.876 3.265 -0.905", "O -1.386 2.432 0.724", "O 0.985 3.002 1.533", "O 1.233 -3.557 0.158", "O -1.469 -3.241 0.072", "P -1.716 -1.765 -0.022", "O -1.092 -1.028 1.258", "O -3.278 -1.515 0.136", "O -1.195 -1.072 -1.268", "O -3.728 1.089 0.160", "O 1.227 -2.004 -2.194", "O -0.603 1.413 -1.383", "H 2.936 1.918 1.505", "H 2.295 -0.835 -1.583", "H 1.910 -2.170 0.914", "H 1.419 3.955 -0.498", "H -1.483 2.935 1.546", "H 0.816 2.613 2.403", "H 0.239 -3.556 0.184", "H 1.516 -4.440 0.440", "H -0.373 -0.386 1.029", "H -3.502 -0.531 0.131", "H -2.874 1.558 0.329", "H -4.027 1.413 -0.704", "H 0.335 -1.656 -1.947", "H 1.369 -2.716 -1.537", "H -0.885 0.433 -1.316", "H -1.327 1.901 -1.805"], "saddle 4": ["O -1.400 1.020 1.319", "Si -0.073 0.288 1.942", "O 0.111 0.853 3.472", "O -0.312 -1.338 1.914", "O 1.305 0.700 1.202", "Si 2.005 0.521 -0.316", "O 3.409 1.475 0.061", "O 0.571 -0.423 -0.931", "O 1.575 1.639 -1.511", "O -1.985 -2.454 0.047", "O -2.778 -0.140 -0.771", "P -2.532 0.313 -2.282", "O -2.658 1.885 -2.195", "O -1.080 -0.066 -2.644", "O -3.548 -0.222 -3.225", "O 2.885 -0.925 -0.481", "O 1.856 -2.784 1.316", "O -0.781 2.939 -0.737", "H -1.887 0.593 0.575", "H -0.628 0.744 4.089", "H 0.498 -1.908 1.772", "H 3.841 1.242 0.895", "H 0.525 -1.354 -0.676", "H 2.201 2.377 -1.549", "H -2.531 -1.100 -0.538", "H -2.673 -2.987 0.475", "H -1.928 2.333 -1.646", "H -0.288 -0.193 -1.817", "H 3.831 -0.813 -0.309", "H 2.319 -2.195 0.674", "H -1.413 -2.118 0.781", "H 2.478 -2.900 2.050", "H 0.050 2.518 -1.062", "H -0.965 2.480 0.108"]}, "run_times": ["search by a learned potential (OrbMol-v2) plus a model of solvation (34 atoms): 1,295 s on 32 vCPUs (Intel Xeon).", "convergence of saddles, with the descents to their ends, by B3LYP-D4 in C-PCM water, in PySCF, 6 runs (34 atoms): 1,006 to 3,359 s each on 16 vCPUs (AMD EPYC, Intel Xeon).", "relaxation of the lowest candidates by B3LYP-D4 in C-PCM water, in PySCF, 4 runs (34 atoms): 769 to 1,047 s each on 16 vCPUs (AMD EPYC, Intel Xeon).", "vibrations by B3LYP-D4 in C-PCM water, in PySCF, 16 runs (34 atoms): 729 to 1,164 s each on 32 vCPUs (AMD EPYC, Intel Xeon).", "search by a learned potential (OrbMol-v2) plus a model of solvation, 2 runs (15 to 19 atoms): 152 to 856 s each on 16 vCPUs (AMD EPYC).", "relaxation of the lowest candidates by B3LYP-D4 in C-PCM water, in PySCF, 2 runs (15 to 19 atoms): 188 to 308 s each on 8 vCPUs (AMD EPYC, Intel Xeon).", "vibrations by B3LYP-D4 in C-PCM water, in PySCF, 2 runs (15 to 19 atoms): 172 to 264 s each on 16 vCPUs (AMD EPYC).", "search by a learned potential (OrbMol-v2) plus a model of solvation, 2 runs (3 to 9 atoms): 10 to 208 s each on 4 vCPUs (AMD EPYC).", "relaxation of the lowest candidates by B3LYP-D4 in C-PCM water, in PySCF, 2 runs (3 to 9 atoms): 17 to 57 s each on 4 vCPUs (AMD EPYC).", "vibrations by B3LYP-D4 in C-PCM water, in PySCF, 2 runs (3 to 9 atoms): 7 to 62 s each on 4 vCPUs (AMD EPYC).", "def2-TZVPD single points in PySCF, in four functionals in SMD water, and in ωB97M-V also in C-PCM and a vacuum, 8 runs (34 atoms): 495 to 893 s each on 16 vCPUs (AMD EPYC, Intel Xeon).", "def2-TZVPD single points in PySCF, in four functionals in SMD water, and in ωB97M-V also in C-PCM and a vacuum, 4 runs (3 to 19 atoms): 18 to 377 s each on 4 vCPUs (AMD EPYC, Intel Xeon)."]}